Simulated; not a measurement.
{"formula": "CoPd3", "space_group": "Imm2", "property": "magnetic moments under pressure", "method": {"name": "r²SCAN, from cells of slightly less and more volume with the shape and atoms relaxed, at 0 K", "program": "dft", "known_error": "In our tests of r²SCAN on three strongly magnetic metals, the net moment's fall with pressure was within 12% of the measured one in two of them, but three times too small in YFe₂, and in 29 crystals whose d ln m/d ln V was 1 or more, another meta-GGA found no magnetic order in half, and typically differed by a factor of two in the rest."}, "notes": ["The remaining notes are on the crystal's structure and ground state.", "r²SCAN puts the magnetic metals Cr, Fe and Co too low in energy beside many of their compounds, so one that has been made can seem unstable, most of all where that element is among its competing phases.", "r²SCAN can give a metal moments that are too large, or that the real one lacks, and can choose the wrong order."], "caution": "Some of these results are doubtful; see the notes after them.", "values": {"log_moment_slope_with_log_volume": -0.09, "hydrostatic_bulk_modulus_GPa": 169}, "structure": {"cell": {"a": 2.739, "b": 8.855, "c": 4.718}, "sites": [["Co", "2a", 0, 0, 0], ["Pd", "2b", 0, 0.5, 0.0223], ["Pd", "4d", 0, 0.2615, 0.6596]], "relaxed_in": "r²SCAN", "starting_structure": "a calculated one from the Alexandria database"}, "ground_state": {"method": "r²SCAN", "program": "dft", "energy_above_hull_meV_per_atom": 55, "magnetic_order": "ferromagnetic", "kind_of_order_is_decided_in_this_method": false}, "notes_on_the_results": {"notes": ["With 2% less and more volume (steps of 0.02 in ln V), and the shape and atoms relaxed, in the same magnetic order, the pressure changes by +3.55 and −3.21 GPa, which is a bulk modulus of 169 GPa. Each 1% of volume changes a by 0.37%, b by 0.28% and c by 0.35%.", "The integral of the spin density's size, which is 0.84 μB per atom, changes by +0.22% when squeezed and by −0.14% when stretched, so d ln m/d ln V is −0.09. The net moment changes by −0.003 and +0.004 μB per formula unit.", "Its elastic constants didn't settle whether the structure is mechanically stable, and these results are for it with its symmetry kept.", "The remaining notes are on the crystal's structure and ground state.", "Another structure of this formula, one from Alexandria in space group P4/mmm, lies 50 meV per atom below the crystal.", "The magnetic order is undecided, since the lowest states are too close to rank with confidence."]}, "run_times": {"this_property": ["r²SCAN relaxation in a fixed cell, 9 runs (8 atoms, 756 k-points, spin-polarised): from 91 s (3 steps) to 5.4 min (4 steps) on 16 vCPUs, summing to 31 min."]}}